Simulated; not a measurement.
{"formula": "CuInS2", "space_group": "I-42d", "property": "the optical frequencies, with the atoms that move in each", "method": {"name": "lattice dynamics at Γ, starting from the crystal as relaxed in PBE0", "program": "our DFT code", "run_in": "PBE0", "as_run": ["Our DFT code calculated the vibrations at Γ by perturbation theory in PBE0, for the relaxed crystal. The force constants come from a coarser k-mesh than usual, and are corrected by the change that r²SCAN shows between the two."], "in_general": "The harmonic frequencies at the zone centre of the primitive cell are calculated in the ground state's own method and magnetic order, for a metal or an insulator. They leave out the longitudinal shift, anharmonicity and the rest of the zone, so they can't show that a crystal is stable. Against 15 or more crystals' measurements, r²SCAN's and HSE06's highest frequency was typically 2 or 3% off, more if soft. Our DFT code gives the force constants, or VASP the forces on displaced atoms, from which our own scripts take them. The scripts impose the crystal's symmetry and the acoustic sum rule, and find the modes."}, "notes": ["Our DFT code calculated the vibrations at Γ by perturbation theory in PBE0, for the relaxed crystal. The force constants come from a coarser k-mesh than usual, and are corrected by the change that r²SCAN shows between the two."], "values": {"lowest_optical_vibration_at_Γ_in_cm⁻¹": 72, "highest_vibration_at_Γ_without_the_longitudinal_shift_in_cm⁻¹": 330}, "structure": {"cell": {"a": 5.544, "c": 11.192}, "sites": [["Cu", "4a", 0, 0, 0], ["In", "4b", 0, 0, 0.5], ["S", "8d", 0.2293, 0.25, 0.125]], "relaxed_in": "PBE0", "starting_structure": "a measured one from the Crystallography Open Database"}, "notes_on_the_results": {"notes": ["Optical vibrations at Γ in cm⁻¹, each with the element that has the largest share of its kinetic energy: 72 (×2, 66% Cu), 81 (55% Cu), 90 (60% Cu), 91 (×2, 59% In), 135 (×2, 63% Cu), 157 (57% In), 227 (75% S), 234 (×2, 80% S), 265 (100% S), 291 (100% S), 292 (×2, 79% S), 322 (×2, 87% S), 323 (88% S), 325 (89% S), 330 (100% S). In a polar crystal these are the transverse frequencies.", "Each element's frequency in cm⁻¹, if one of its atoms moved in every primitive cell, all in step, with the other atoms held, as a root mean square over sites and directions: Cu 116, In 151 and S 273. The root mean square of all the frequencies at Γ, with the three acoustic ones as zero, is 215 cm⁻¹."]}, "run_times": {"this_calculation": ["Our DFT code, PBE0 DFPT Γ-point phonons with their ground state (8 atoms, 32 k-points): 6.0 min on 16 vCPUs (AMD EPYC).", "Our DFT code, r²SCAN DFPT Γ-point phonons with their ground state (8 atoms, 32 k-points): 3.2 min on 4 vCPUs (Intel Xeon).", "Our DFT code, r²SCAN DFPT Γ-point phonons with their ground state (8 atoms, 245 k-points): 2.6 min on 16 vCPUs (AMD EPYC).", "Together these used 2.5 vCPU-hours."]}}